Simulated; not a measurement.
{"formula": "C12H14ClN4O7Re", "space_group": "P-1", "property": "Bader charges", "method": {"name": "r²SCAN+rVV10, with Bader's analysis of the density", "program": "our DFT code", "known_error": "In our tests on over 100 crystals, our DFT code's and VASP's mean charges of an element differed by 0.01 e in the median, and by about 0.3 e at most, in perchlorates, where our DFT code's match a calculation with all the electrons."}, "notes": ["Sites are numbered by element in the order of the structure's list, and are given only where an element's atoms differ by 0.05 e or more.", "A Bader charge is not an oxidation state: in a salt it's usually smaller, and in an alloy it also counts how the atoms share the space.", "Our own script averages the atoms' charges, and gives any maximum of the density on a bond between two like atoms of a non-metal or metalloid to those atoms.", "The values leave out spin–orbit coupling.", "The remaining notes are on the crystal's structure and ground state.", "In a crystal of molecules, the gap in r²SCAN+rVV10 was typically 35 to 45% narrower than by G₀W₀ in our tests.", "With spin–orbit coupling a gap in r²SCAN+rVV10 is usually too narrow, so it needn't be nearer the real one than the gap without."], "caution": "The crystal's structure or ground state is in some doubt; see the notes after the results.", "values": {"mean_charges_e": {"Re": 1.62, "C": 0.49, "O": -1.12, "N": -1.13, "H": 0.12, "Cl": 3.3}, "charges_of_unlike_sites_e": {"C1": 0.84, "C2": 0.88, "C3": 0.02, "C4": 0.07, "C5": 1.01, "C6": -0.01, "C7": 0.38, "C8": 0.88, "C9": 0.0, "C10": 0.02, "C11": 1.21, "C12": 0.53, "O1": -1.21, "O2": -1.21, "O3": -1.07, "O4": -1.05, "O5": -1.21, "O6": -1.05, "O7": -1.05, "N1": -1.42, "N2": -0.94, "N3": -0.85, "N4": -1.32, "H1": 0.05, "H2": 0.13, "H3": 0.08, "H4": 0.06, "H5": 0.06, "H6": 0.12, "H7": 0.11, "H8": 0.14, "H9": 0.08, "H10": 0.05, "H11": 0.07, "H12": 0.12, "H13": 0.05, "H14": 0.49}, "mean_basin_volumes_Å3": {"Re": 13.6, "C": 9.6, "O": 18.2, "N": 13.6, "H": 5.7, "Cl": 5.5}}, "structure": {"cell": {"a": 8.068, "b": 9.149, "c": 11.505, "alpha": 84.06, "beta": 88.33, "gamma": 76.82}, "sites": [["Re", "2i", 0.237, 0.3445, 0.346], ["C", "2i", 0.0693, 0.2538, 0.4285], ["C", "2i", 0.0718, 0.5302, 0.3182], ["C", "2i", 0.1147, 0.9681, 0.7718], ["C", "2i", 0.19, 0.216, 0.9647], ["C", "2i", 0.1938, 0.2524, 0.0828], ["C", "2i", 0.2549, 0.628, 0.7973], ["C", "2i", 0.2879, 0.955, 0.722], ["C", "2i", 0.2947, 0.4091, 0.489], ["C", "2i", 0.3349, 0.9223, 0.4036], ["C", "2i", 0.3653, 0.0691, 0.6809], ["C", "2i", 0.4094, 0.6733, 0.7484], ["C", "2i", 0.4695, -0.0018, 0.3562], ["O", "2i", 0.0268, 0.3573, 0.7025], ["O", "2i", 0.0304, 0.7998, 0.5191], ["O", "2i", 0.2291, 0.9194, 0.1241], ["O", "2i", 0.2394, 0.6717, 0.077], ["O", "2i", 0.3301, 0.4535, 0.5733], ["O", "2i", 0.4202, 0.8162, 0.9782], ["O", "2i", 0.4685, 0.7226, 0.1774], ["N", "2i", 0.1949, 0.2828, 0.1773], ["N", "2i", 0.4053, 0.8225, 0.7088], ["N", "2i", 0.4461, 0.1477, 0.3403], ["N", "2i", 0.4467, 0.4189, 0.2625], ["H", "2i", 0.039, 0.9072, 0.7266], ["H", "2i", 0.0584, 0.2253, 0.9389], ["H", "2i", 0.0497, 0.0865, 0.7635], ["H", "2i", 0.1176, 0.9263, 0.8643], ["H", "2i", 0.1489, 0.665, 0.7368], ["H", "2i", 0.2475, 0.293, 0.9069], ["H", "2i", 0.2185, 0.6748, 0.8801], ["H", "2i", 0.265, 0.1015, 0.9593], ["H", "2i", 0.2435, 0.9235, 0.3351], ["H", "2i", 0.2665, 0.9777, 0.4759], ["H", "2i", 0.2835, 0.5056, 0.8122], ["H", "2i", 0.3101, 0.1879, 0.6792], ["H", "2i", 0.39, 0.8047, 0.4332], ["H", "2i", 0.4479, 0.5285, 0.2352], ["Cl", "2i", 0.3387, 0.7831, 0.0886]], "relaxed_in": "r²SCAN+rVV10", "starting_structure": "a measured one from the Crystallography Open Database"}, "ground_state": {"method": "r²SCAN+rVV10", "program": "our DFT code", "energy_above_hull_meV_per_atom": 423, "magnetic_order": "none"}, "notes_on_the_results": {"notes": ["The basins leave out 4% of the cell, where the density is under 0.001 electrons per bohr³.", "The remaining notes are on the crystal's structure and ground state.", "Its volume ends 8% smaller than in the measured structure from which it began. The calculation leaves out thermal and zero-point expansion.", "The ground state's band edges weren't searched for again with spin–orbit coupling, so its gap with that may be too wide."]}, "run_times": {"this_property": ["Our DFT code, r²SCAN+rVV10 single point with Bader charges (78 atoms, 60 k-points): 90 s on 16 vCPUs (Intel Xeon)."]}}